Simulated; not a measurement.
{"step": "TiI* → Ti* + I*", "face": "C54-TiSi₂(111)", "about": "Part of a network of reactions for the thermal atomic layer deposition of TiSi2 on itself. The slab was cut from the crystal at rev-vdW-DF2's lattice (a = 4.805, b = 8.267, c = 8.541 Å), and is 6.9 Å thick, with its lowest 42% of atoms held and Si outermost. In rev-vdW-DF2 it had the lowest surface energy of 26 endings of 9 low-index faces that aren't polar, each in its smallest cell, at chemical potentials midway between those of the film's equilibria with its two neighbouring solids. In rev-vdW-DF2's tests of this slab with Cl, CO and an adatom, a finer k-mesh than the energies' moved an energy of adsorption by up to 0.01 eV (1.1%), a wider cell (where the site was the same) by 0.006 eV (0.5%), and more held layers by 0.04 eV (3.5%), where the percentages are of those energies' mean size. The film is taken to be this form of the crystal, though it may grow in another, or be amorphous.", "method": "Plane-wave PAW DFT in our DFT code. rev-vdW-DF2 made the structures and vibrations, from starts that learned potentials proposed, and r²SCAN+rVV10, optB88-vdW and RPBE are single points on those structures. optB88-vdW is close kin to rev-vdW-DF2, so their agreement shows little, and RPBE has no dispersion, so it binds large fragments too weakly. A star marks what is adsorbed. Each fragment is alone in its cell on a clean face, where a film that grows is crowded and rough. Energies are electronic, with no zero-point energy unless they say so. The slab is Ti24Si48, with its lowest 30 atoms held, in a cell of 1.36 nm² by 22.5 Å, with a dipole correction. Its k-mesh is 2×2 shifted for structures and 3×3 for energies, which are extrapolated from a Gaussian smearing of 0.2 eV. Each energy had a search for lower electronic states. rev-vdW-DF2's also tested for a magnet, and the other methods have spin only where it found one. Wavenumbers are with the slab held still, so by the reduced mass the stretch of a bond to one of its atoms is too low, by up to about half where that atom is much the lighter. Reactants and products are each at their lowest found, and apart, from runs that aren't among those timed here. Atoms count as bonded within 1.22 times the sum of their covalent radii plus 0.1 Å, and hollows of different stacking aren't told apart.", "search": "The learned potential PET-MAD began 18 scans and 40 guesses with the bonds half made, and refined the lowest, which it also tried at 24 other places. Another learned potential climbed from 32 copies of the lowest tops. DFT tried 2 of the lowest paths, and a lower one may exist. Moves between sites and conformers are taken to be faster than the step. One calculator jumped between all these structures, which is the likely cause of any warning on its trajectory's energy.", "known_errors": ["Against 15 barriers of small molecules on Ru, Rh, Ir and NiAl, derived from measurements (three are those of functionals that match molecular beams, one of them RPBE), the mean absolute error was 0.41 eV (46% of the mean size) in rev-vdW-DF2, 0.50 (55%) in r²SCAN+rVV10, 0.35 (39%) in optB88-vdW and 0.16 (18%) in RPBE. On average rev-vdW-DF2 put the 7 from the gas 0.56 eV (77%) too low, the 5 splittings on the surface 0.29 eV (31%) too low and the 3 recombinations 0.28 eV (22%) too high. In rev-vdW-DF2, 29 differences between them of over 0.2 eV (0.87 on average) were 58% off, and 86% had the right sign. So rev-vdW-DF2 missed our pass mark (0.2 eV and 25%, with differences under 50% off and 85% right in sign). RPBE met it. Trends between faces are barely tested. No measured case had a halogen, a precursor or a large ligand, or was on Mo or a silicide.", "In all 26 whole reactions that were checked against tabulated enthalpies (of metal halides, carbonyls and RuO₄), all four methods put the way from the gaseous precursor to the film too far uphill, by a mean 1.6 to 1.9 eV a molecule (47% to 57% of the mean size). Their spread doesn't show this error, and how it's shared among the steps is unknown.", "A random 162 steps were searched again on PET-MAD alone, about three times as hard and from another seed. In rev-vdW-DF2 its top was over 0.1 eV lower (about 14% of a typical barrier) in 24, and that much higher in 11. Only 10 of the lower ones were converged saddles that lead to the products, and those were at most 0.5 eV lower.", "As a test of the program alone, VASP made r²SCAN+rVV10 single points on the same structures for 1099 steps of smaller fragments without spin. Its barriers differed from our DFT code's by a mean 0.004 eV (0.6% of their mean size), and by at most 0.03."], "outcome": "The top is a saddle that was converged on DFT's forces, with a negative curvature along its mode. DFT relaxations from its two sides gave the structures before and after it. Those could stop at 0.05 eV/Å, so either may be a shelf and no true minimum.", "top_above_the_reactants_eV": {"rev-vdW-DF2": 0.85, "r²SCAN+rVV10": 0.83, "optB88-vdW": 0.87, "RPBE": 0.84, "range": "0.04 eV, 5% of their mean size (0.04 eV without RPBE)"}, "reaction_energy_eV": {"rev-vdW-DF2": 0.85, "r²SCAN+rVV10": 0.83, "optB88-vdW": 0.9, "RPBE": 0.96, "range": "0.13 eV, 15% of their mean size (0.07 eV without RPBE)", "signs": "agree"}, "rates": {"about": "By transition-state theory, at kT/h over the highest in free energy of the top and the two sides, with no tunnelling, diffusion or count of equivalent paths. Where two fragments meet, a constant is per site, and is to be multiplied by both coverages. The adsorbate's atoms vibrate harmonically on a rigid slab, with imaginary modes and those under 50 cm⁻¹ raised to that, which understates the entropy of what is loosely bound.", "°C": [200, 300, 400], "forward": {"rev-vdW-DF2_zero_point_change_to_the_top_eV": -0.01, "rev-vdW-DF2_prefactor_over_the_top_at_300_°C_per_s": "1.4e+12", "log10_rate_constant_per_s": {"rev-vdW-DF2": [3.1, 4.7, 5.8], "r²SCAN+rVV10": [3.3, 4.9, 6.0], "optB88-vdW": [2.9, 4.5, 5.7], "RPBE": [2.8, 4.7, 5.9], "range": [0.5, 0.4, 0.3], "range_without_RPBE": [0.4, 0.4, 0.3]}}, "backward": {"rev-vdW-DF2_zero_point_change_to_the_top_eV": 0.0, "rev-vdW-DF2_prefactor_over_the_top_at_300_°C_per_s": "1.2e+12", "log10_rate_constant_per_s": {"rev-vdW-DF2": [12.1, 12.1, 12.1], "r²SCAN+rVV10": [12.1, 12.1, 12.1], "optB88-vdW": [12.4, 12.4, 12.3], "RPBE": [13.0, 13.1, 13.0], "range": [0.9, 1.0, 0.9], "range_without_RPBE": [0.3, 0.3, 0.2]}}}, "in_rev-vdW-DF2": {"apart": {"TiI*": "Ti to 4 Si and 2 Ti", "Ti*": "Ti to 4 Si and 2 Ti", "I*": "I to 1 Si and 1 Ti"}, "along_the_path": {"before": {"eV_against_the_top_on_the_structures_mesh": -0.85, "parting_Ti1–I2_Å": 2.58, "bonded": "Ti to 4 Si and 2 Ti"}, "top": {"eV_against_the_top_on_the_structures_mesh": 0.0, "parting_Ti1–I2_Å": 4.12, "bonded": "Ti to 4 Si and 2 Ti; I to 1 Si"}, "after": {"eV_against_the_top_on_the_structures_mesh": -0.17, "parting_Ti1–I2_Å": 4.59, "bonded": "Ti to 4 Si and 2 Ti; I to 1 Si and 1 Ti"}}, "at_the_top": {"bonds_to_the_slab_Å": {"Ti1–Ti(s)": [2.55, 3.15], "Ti1–Si(s)": [2.55, 2.58, 2.6, 2.69], "I2–Si(s)": [2.57]}, "bader_charge_e": 0.52, "bader_charges_e": {"Ti1": 0.99, "I2": -0.47}, "work_function_eV": {"clean": 4.68, "with_it": 4.72}, "d_band_centre_of_the_bonded_atoms_when_clean_eV": 1.08, "moment_of_the_cell_μB": 0.48, "largest_move_of_a_slab_atom_Å": 0.33, "wavenumbers_cm-1": "19i 23 118 183 202 210", "structure_Å": "Ti1 0.00 0.00 0.57; I2 1.24 -3.35 2.63; Ti(s) -0.25 0.17 -1.96; Ti(s) 2.67 -0.58 -0.99; Si(s) -1.11 -2.06 -0.58; Si(s) 1.56 1.71 -0.51; Si(s) 1.21 -2.38 0.24; Si(s) -2.00 1.56 0.08"}}, "notes": ["In optB88-vdW, RPBE the top lies below the reactants or the products, so the barrier is only the rise to the higher of those."], "run_times": ["a search for a fragment's poses with the learned potential PET-MAD (74 atoms): 166 s on 16 vCPUs (AMD EPYC).", "a search for a step's saddles with the learned potential PET-MAD (74 atoms): 627 s on 16 vCPUs (AMD EPYC).", "rev-vdW-DF2 search for a saddle and its ends in our DFT code, with the learned potential PET-MAD choosing the steps (74 atoms): 996 s on 16 vCPUs (AMD EPYC).", "rev-vdW-DF2 relaxation of a slab in our DFT code (72 atoms): 25 s on 16 vCPUs (AMD EPYC).", "rev-vdW-DF2 single point on a slab in our DFT code, with a search for lower electronic states, 3 runs (72 to 74 atoms): 15 to 348 s each on 16 vCPUs (AMD EPYC).", "r²SCAN+rVV10 single point on a slab in our DFT code, with a search for lower electronic states, 2 runs (72 to 74 atoms): 68 to 375 s each on 16 vCPUs (AMD EPYC).", "optB88-vdW single point on a slab in our DFT code, with a search for lower electronic states, 2 runs (72 to 74 atoms): 23 to 301 s each on 16 vCPUs (AMD EPYC).", "RPBE single point on a slab in our DFT code, with a search for lower electronic states, 2 runs (72 to 74 atoms): 31 to 169 s each on 16 vCPUs (AMD EPYC).", "searches for saddles and their ends with a learned potential, and not DFT (74 atoms): 20 s on one shared H100.", "rev-vdW-DF2 force constants of an adsorbate by finite differences in our DFT code (74 atoms): 314 s on 16 vCPUs (AMD EPYC)."]}